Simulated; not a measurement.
{"formula": "LiPbCeBr6", "space_group": "P-31c", "property": "electric field gradients and quadrupole couplings", "method": {"name": "r²SCAN+U (U = 1 eV on Ce)", "program": "dft", "known_error": "In our tests on 74 crystals, none a known magnet or with a U, 83 quadrupole couplings lay typically 10% from the measured ones, but small ones can be far off, and in four salts with nearly degenerate d orbitals Fe's Mössbauer splittings were mostly 1.6 to 3 times too large."}, "notes": ["The gradients are for atoms at rest. Vzz is the tensor's principal value of largest size. A coupling is the size of eQVzz/h, for the isotope's tabulated quadrupole moment Q (Stone, IAEA, INDC(NDS)-0833, 2021).", "Spin–orbit coupling is left out, which can move the gradients at and beside Pb and Ce. In our tests it moved some heavy elements' by next to nothing, and Bi's in Bi₂Se₃ by over half.", "We haven't compared a gradient at Pb with measurement, so the known error doesn't cover it.", "The gradients are those of the magnetic state, whose order, uneven filling of the orbitals or slight distortion can give a site a gradient or an asymmetry that the structure's symmetry forbids. Where it makes a site's atoms differ, the largest is given. An NQR line leaves out the hyperfine field of that order, which would split it.", "The remaining notes are on the crystal's structure and ground state.", "In our tests on UO₂, CeO₂ and CeF₃, the gap in r²SCAN+U was about 1 to 3 eV too narrow (against the measured gaps in Chen and Kaltsoyannis, J. Phys. Chem. C 126, 11426, 2022; Lukens et al., Chemical Science, 2023; and Itoh et al., Journal of Luminescence, 2009).", "With spin–orbit coupling a gap in r²SCAN+U is usually too narrow, so it needn't be nearer the real one than the gap without.", "r²SCAN+U can choose the wrong magnetic order, or give one to a crystal that really has none."], "caution": "The crystal's structure or ground state is in some doubt; see the notes after the results.", "structure": {"cell": {"a": 7.216, "c": 13.245}, "sites": [["Li", "2c", "1/3", "2/3", 0.25], ["Pb", "2b", 0, 0, 0], ["Ce", "2d", "2/3", "1/3", 0.25], ["Br", "12i", 0.0163, 0.3581, 0.1285]], "relaxed_in": "r²SCAN+U (U = 1 eV on Ce)", "starting_structure": "a calculated one from the Alexandria database"}, "values": {"sites": {"Li": {"Vzz_1e21_V_per_m2": -0.011, "asymmetry": 0.0, "isotope": "7Li", "quadrupole_coupling_size_MHz": 0.01, "highest_NQR_line_MHz": 0.005}, "Pb": {"Vzz_1e21_V_per_m2": -0.048, "asymmetry": 0.0}, "Ce": {"Vzz_1e21_V_per_m2": null}, "Br": {"Vzz_1e21_V_per_m2": 13.6, "asymmetry": 0.75, "Vzz_axis": "towards a neighbouring Pb", "isotope": "79Br", "quadrupole_coupling_size_MHz": 102, "highest_NQR_line_MHz": 55.4}}}, "ground_state": {"method": "r²SCAN+U", "program": "dft", "energy_above_hull_meV_per_atom": 32, "magnetic_order": "ferromagnetic", "kind_of_order_is_decided_in_this_method": false}, "notes_on_the_results": {"notes": ["In 10²¹ V/m², Vzz comes out as +2.03 (asymmetry 0.00) at Ce. That isn't given as a value, since the f shell may be partly filled, and this calculation can't be relied on for which of its orbitals are filled.", "By Löwdin's projections, Br's p orbital along the axis of Vzz holds 1.73 electrons, and the two across it 1.87 each on average. These counts move charge from anions to cations, so they compare only between sites with like neighbours, and to about 0.03 electron. In our tests an imbalance of under 0.2 electron followed the gradient poorly.", "The remaining notes are on the crystal's structure and ground state.", "The magnetic order is undecided, since the lowest states are too close to rank with confidence. The spins lie 7.2 Å or more apart and hardly couple, so they would be paramagnetic at all but the lowest temperatures.", "The electrons with a U may settle in several states, and this is the lowest that a search found in this cell."]}, "run_times": {"this_property": ["r²SCAN+U single point with electric field gradients (18 atoms, 75 k-points, spin-polarised): 13 s on 16 vCPUs (AMD EPYC).", "r²SCAN+U single point (18 atoms, 75 k-points, spin-polarised): 26 s on 16 vCPUs (Intel Xeon).", "Together these used 10 vCPU-minutes."]}}